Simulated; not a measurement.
{"material": "amorphous SiO₂/largely crystalline HfO₂ with an oxide layer of 75% In and 25% Sr", "family": "dipole layers between amorphous silica and largely crystalline hafnia", "design": {"dopant": "In", "codopant": "Sr", "share": 25}, "added_cations_1e14_per_cm2": {"In": 5.44, "Sr": 1.81}, "method": "Learned potentials made this structure. NEP89 quenched the two films, and PET-MAD relaxed them, and then, with every mass set to 25 u, melted the middle of the stack at 5000 K, held it at 3200 K for 4.5 ps, cooled it to 1400 K in 9 ps and then to 100 K, and relaxed it. r²SCAN at 500 eV (PAW, Γ point, dipole correction) then relaxed it for up to 12 steps, towards 0.12 eV/Å. Atoms tagged 0 stayed where the potentials put them, and those tagged 2 moved as one body. The undoped stacks' and crystalline oxides' values were calculated beforehand in the DFT code, with the same PAW files. A threshold shift is the vacuum step of a blank, which is the same stack with a layer of HfO₂, less this stack's.", "check_against_measurements": "This method missed its check: for six elements, differences between mean shifts were 0.32 V off, where 0.25 was allowed and predicting no change gives 0.44. That supports a large change's direction, and not its size. The other quantities are unchecked. No measured shift was compared for In. Measured with Sr alone, in other stacks: the most negative of five caps of unknown dose (Kirsch et al., Applied Physics Letters, 2008), whose shifts were 0.25 to 0.6 V in size (Sivasubramani et al., VLSI Symposium 2007).", "limits": "There is no silicon channel, gate metal or fixed charge, and the layer was put at the interface by hand. The potentials have no explicit long-range electrostatics. PET-MAD's energies favour large dipoles more than r²SCAN's do, so it probably exaggerates differences between layers. The slab's free faces can set its gap. The melt's height is fixed by an assumed volume for each oxide, which the added thickness mostly repeats.", "note": "This is one small glass. Its step scatters from glass to glass by 0.6 to 1.2 V, depending on the layer, so only the mean of many is a prediction. A state's shares are as the DFT code divides it among the atoms, and another division would give other shares.", "zero_of_the_shifts": "The blank only adds HfO₂ to HfO₂, which should shift nothing, yet its vacuum step lies 0.26 ± 0.05 V from that of the stack with no layer, for an unknown cause. So the zero of these shifts is unsure by about that much, and those from the blank were mostly more negative than the measured ones.", "threshold_shift_of_all_cells_V": {"mean": -0.549, "standard_error": 0.076, "cells": 127, "mean_from_the_stack_with_no_layer": -0.278}, "r2SCAN": {"vacuum_step_hafnia_less_silica_eV": -1.087, "slab_gap_eV": 3.291, "highest_filled_state_shares": {"Si": 0.0, "O": 0.94, "Hf": 0.06, "In": 0.0, "Sr": 0.0}, "lowest_empty_state_shares": {"Si": 0.04, "O": 0.57, "Hf": 0.06, "In": 0.31, "Sr": 0.01}, "threshold_shift_V": -0.935, "largest_force_left_eV_per_angstrom": 0.092, "dopants": {"In": {"effective_coordination_number": 5.02, "oxygen_bond_angstrom": 2.143, "share_of_its_oxygens_on_Si": 0.39, "share_of_its_oxygens_on_Hf": 0.65}, "Sr": {"effective_coordination_number": 4.38, "oxygen_bond_angstrom": 2.496, "share_of_its_oxygens_on_Si": 0.89, "share_of_its_oxygens_on_Hf": 0.11}}, "Si_O_Si_bridges": 40, "oxygens_on_one_Si": 16, "O_O_bonds": 0}, "structure_from_the_learned_potentials": {"cell_angstrom": [10.5, 10.5, 29.0], "elements": "Si O Si O Si O Si Si O O O Si O Si O O O Si O O O O Si O Si O O O O Si O O O O O O Si Si Si Si Si O O O O O Si O O O O O O O O O Si O O O Si Si O O O Si O Si O O Si Si O O Hf Hf O O Hf O Hf O O O O Hf Hf O Hf O Hf O O Hf O O O O O Hf O Hf O O O O Hf O O O O Hf O O Hf O O Hf Hf O O Hf O Hf Hf O Hf O O O Hf O O O Hf O O O O O O Hf Hf O In O O O Sr Sr O O O O O O In O In In O In In", "tags": "0101000011111101111111011001100100101110100001111000001000010100110100101212211221211221122211122111212111112212111122111222121212212212221212221111111111111111111", "positions_angstrom": [[3.743, 9.258, 7.26], [4.144, 0.985, 10.677], [0.996, 9.025, 6.419], [6.822, 8.033, 16.497], [5.669, 6.847, 7.427], [3.729, 0.395, 7.474], [1.188, 6.043, 6.1], [9.689, 3.949, 5.868], [8.285, 6.166, 13.012], [9.281, 3.686, 14.059], [8.181, 2.769, 10.269], [8.717, 1.463, 9.356], [1.545, 7.456, 10.292], [1.437, 3.688, 10.748], [6.398, 7.084, 8.852], [4.45, 6.523, 14.438], [7.133, 3.854, 12.611], [7.042, 3.686, 10.972], [0.318, 4.347, 9.761], [6.45, 0.061, 14.592], [9.328, 0.908, 15.768], [1.773, 5.006, 11.727], [3.985, 4.706, 6.221], [8.393, 8.766, 13.356], [4.453, 7.599, 13.255], [5.349, 4.508, 5.295], [6.988, 3.467, 7.129], [9.415, 0.57, 10.525], [0.41, 10.456, 12.697], [10.188, 5.199, 8.534], [9.614, 4.097, 7.495], [0.935, 7.19, 12.883], [8.946, 6.193, 8.818], [3.477, 3.138, 6.459], [2.94, 3.385, 10.224], [4.702, 2.614, 8.541], [5.713, 1.384, 15.191], [8.075, 4.697, 13.667], [4.266, 2.424, 10.082], [4.295, 1.884, 7.157], [9.558, 0.682, 17.379], [2.595, 9.152, 6.111], [4.532, 5.652, 7.471], [8.241, 4.316, 5.163], [0.747, 9.041, 8.03], [0.88, 2.216, 11.244], [1.885, 6.689, 11.721], [7.146, 5.17, 10.398], [3.501, 6.98, 12.059], [8.18, 1.117, 6.124], [0.695, 7.567, 5.752], [9.844, 1.242, 8.134], [0.072, 10.287, 5.931], [0.232, 5.026, 5.282], [1.42, 10.138, 10.271], [2.716, 5.594, 5.696], [6.854, 4.629, 5.977], [5.634, 1.477, 6.344], [7.288, 1.22, 8.535], [7.932, 7.625, 10.906], [9.772, 1.103, 6.483], [7.662, 7.591, 12.521], [5.046, 8.304, 6.924], [3.22, 8.6, 8.654], [5.492, 3.198, 10.916], [7.64, 6.539, 9.726], [6.85, 6.189, 6.487], [1.723, 8.817, 9.354], [0.929, 5.877, 7.711], [10.278, 2.436, 5.684], [0.439, 0.578, 11.225], [7.044, 1.832, 7.039], [6.701, 2.975, 18.233], [3.04, 3.024, 21.824], [5.439, 1.347, 18.588], [1.792, 6.516, 23.411], [5.895, 4.771, 23.835], [1.683, 8.576, 15.486], [0.804, 10.126, 19.903], [0.645, 4.767, 23.837], [1.792, 3.018, 23.411], [4.298, 1.569, 20.154], [8.29, 3.018, 21.825], [7.079, 8.019, 19.756], [9.54, 6.75, 18.248], [9.703, 8.266, 22.307], [7.042, 3.019, 23.411], [7.049, 4.619, 20.099], [2.717, 3.02, 19.714], [0.647, 8.267, 23.831], [4.454, 8.27, 22.306], [5.569, 10.02, 22.021], [4.244, 4.722, 20.222], [5.526, 4.594, 18.723], [4.83, 0.914, 16.514], [0.647, 1.269, 23.834], [8.289, 6.522, 21.824], [9.538, 0.999, 20.188], [4.238, 6.152, 18.045], [3.296, 9.776, 15.553], [3.088, 4.772, 23.783], [8.156, 6.34, 19.71], [0.318, 6.515, 22.021], [0.368, 10.324, 17.86], [4.398, 7.895, 20.041], [9.273, 2.219, 17.878], [7.848, 9.891, 19.776], [3.989, 8.47, 16.888], [0.32, 3.019, 22.021], [3.038, 10.018, 21.823], [6.8, 6.093, 18.106], [9.704, 4.767, 22.308], [1.613, 6.33, 17.505], [9.558, 4.597, 19.956], [0.355, 4.884, 18.311], [1.684, 8.357, 19.281], [8.339, 1.272, 23.782], [1.79, 10.017, 23.408], [2.869, 6.686, 19.621], [1.717, 1.32, 19.897], [4.729, 1.89, 14.025], [9.704, 1.269, 22.307], [5.896, 1.269, 23.836], [7.04, 6.52, 23.41], [8.204, 2.842, 19.681], [3.089, 8.269, 23.781], [5.55, 7.978, 18.207], [3.088, 1.271, 23.776], [9.607, 8.696, 20.202], [8.336, 4.77, 23.779], [4.454, 4.77, 22.308], [9.397, 4.61, 16.846], [8.339, 8.269, 23.783], [8.288, 10.02, 21.825], [8.68, 3.009, 15.854], [5.568, 3.019, 22.022], [3.039, 6.519, 21.824], [5.897, 8.272, 23.834], [6.995, 1.254, 19.995], [0.316, 10.018, 22.021], [1.459, 3.282, 17.919], [4.456, 1.269, 22.305], [7.042, 10.019, 23.412], [5.568, 6.521, 22.02], [3.251, 6.356, 16.137], [6.837, 2.435, 15.632], [4.106, 3.074, 18.109], [7.387, 4.968, 15.12], [5.44, 0.101, 12.327], [4.316, 4.183, 13.306], [2.221, 0.869, 15.784], [9.555, 8.133, 15.721], [1.738, 4.942, 19.862], [5.88, 9.908, 18.646], [3.159, 4.392, 15.403], [8.348, 10.18, 17.789], [8.214, 6.434, 16.43], [6.006, 7.782, 12.673], [0.131, 8.764, 13.855], [0.518, 8.166, 17.331], [3.969, 9.094, 13.708], [7.906, 9.501, 15.522], [2.792, 2.68, 16.389]]}, "structure_after_r2SCAN": {"cell_angstrom": [10.5, 10.5, 29.0], "elements": "Si O Si O Si O Si Si O O O Si O Si O O O Si O O O O Si O Si O O O O Si O O O O O O Si Si Si Si Si O O O O O Si O O O O O O O O O Si O O O Si Si O O O Si O Si O O Si Si O O Hf Hf O O Hf O Hf O O O O Hf Hf O Hf O Hf O O Hf O O O O O Hf O Hf O O O O Hf O O O O Hf O O Hf O O Hf Hf O O Hf O Hf Hf O Hf O O O Hf O O O Hf O O O O O O Hf Hf O In O O O Sr Sr O O O O O O In O In In O In In", "tags": "0101000011111101111111011001100100101110100001111000001000010100110100101212211221211221122211122111212111112212111122111222121212212212221212221111111111111111111", "positions_angstrom": [[3.743, 9.258, 7.26], [4.078, 0.947, 10.598], [0.996, 9.025, 6.419], [6.837, 7.949, 16.289], [5.669, 6.847, 7.427], [3.729, 0.395, 7.474], [1.188, 6.043, 6.1], [9.689, 3.949, 5.868], [8.349, 6.144, 12.887], [9.328, 3.667, 13.884], [8.22, 2.809, 10.194], [8.726, 1.467, 9.341], [1.527, 7.441, 10.245], [1.44, 3.69, 10.734], [6.398, 7.084, 8.852], [4.49, 6.493, 14.289], [7.144, 3.839, 12.514], [7.039, 3.67, 10.892], [0.313, 4.352, 9.757], [6.498, -0.003, 14.374], [9.403, 0.851, 15.55], [1.785, 5.002, 11.694], [3.985, 4.706, 6.221], [8.448, 8.749, 13.245], [4.5, 7.562, 13.105], [5.349, 4.508, 5.295], [6.988, 3.467, 7.129], [9.397, 0.575, 10.52], [0.415, 10.485, 12.676], [10.188, 5.199, 8.534], [9.614, 4.097, 7.495], [1.025, 7.19, 12.848], [8.946, 6.193, 8.818], [3.477, 3.138, 6.459], [2.949, 3.389, 10.219], [4.702, 2.614, 8.541], [5.742, 1.306, 14.975], [8.114, 4.676, 13.532], [4.241, 2.4, 10.063], [4.295, 1.884, 7.157], [9.617, 0.614, 17.164], [2.595, 9.152, 6.111], [4.532, 5.652, 7.471], [8.241, 4.316, 5.163], [0.747, 9.041, 8.03], [0.877, 2.215, 11.199], [1.924, 6.672, 11.658], [7.085, 5.165, 10.339], [3.554, 6.948, 11.905], [8.18, 1.117, 6.124], [0.695, 7.567, 5.752], [9.844, 1.242, 8.134], [0.072, 10.287, 5.931], [0.232, 5.026, 5.282], [1.403, 10.131, 10.253], [2.716, 5.594, 5.696], [6.854, 4.629, 5.977], [5.634, 1.477, 6.344], [7.288, 1.22, 8.535], [7.987, 7.638, 10.826], [9.772, 1.103, 6.483], [7.713, 7.575, 12.432], [5.046, 8.304, 6.924], [3.22, 8.6, 8.654], [5.515, 3.109, 10.875], [7.638, 6.528, 9.7], [6.85, 6.189, 6.487], [1.718, 8.813, 9.347], [0.929, 5.877, 7.711], [10.278, 2.436, 5.684], [0.436, 0.586, 11.202], [7.044, 1.832, 7.039], [6.715, 2.858, 17.982], [3.014, 2.894, 21.57], [5.449, 1.229, 18.358], [1.765, 6.386, 23.157], [5.869, 4.64, 23.58], [1.714, 8.509, 15.353], [0.83, 10.012, 19.697], [0.619, 4.637, 23.583], [1.766, 2.888, 23.157], [4.274, 1.446, 19.889], [8.264, 2.887, 21.571], [7.089, 7.904, 19.514], [9.544, 6.627, 18.038], [9.677, 8.136, 22.052], [7.016, 2.888, 23.157], [7.016, 4.498, 19.859], [2.709, 2.902, 19.463], [0.621, 8.137, 23.577], [4.428, 8.14, 22.052], [5.543, 9.89, 21.767], [4.228, 4.599, 19.957], [5.524, 4.475, 18.461], [4.868, 0.795, 16.283], [0.621, 1.138, 23.58], [8.263, 6.391, 21.57], [9.522, 0.866, 19.94], [4.238, 6.047, 17.795], [3.322, 9.724, 15.369], [3.062, 4.642, 23.529], [8.134, 6.208, 19.472], [0.291, 6.385, 21.767], [0.403, 10.24, 17.654], [4.388, 7.778, 19.802], [9.308, 2.143, 17.669], [7.852, 9.782, 19.53], [3.999, 8.422, 16.71], [0.294, 2.888, 21.766], [3.012, 9.888, 21.569], [6.801, 5.975, 17.862], [9.678, 4.636, 22.054], [1.608, 6.224, 17.299], [9.534, 4.473, 19.714], [0.356, 4.766, 18.087], [1.701, 8.246, 19.065], [8.313, 1.142, 23.528], [1.764, 9.887, 23.154], [2.874, 6.55, 19.385], [1.681, 1.238, 19.696], [4.75, 1.821, 13.822], [9.678, 1.139, 22.053], [5.87, 1.138, 23.582], [7.014, 6.389, 23.156], [8.191, 2.725, 19.444], [3.063, 8.138, 23.527], [5.556, 7.873, 17.981], [3.062, 1.14, 23.522], [9.614, 8.594, 19.936], [8.31, 4.64, 23.525], [4.428, 4.64, 22.053], [9.406, 4.513, 16.616], [8.313, 8.139, 23.529], [8.262, 9.89, 21.571], [8.718, 2.902, 15.641], [5.542, 2.889, 21.768], [3.013, 6.389, 21.57], [5.871, 8.141, 23.58], [6.981, 1.143, 19.766], [0.289, 9.887, 21.767], [1.454, 3.166, 17.669], [4.43, 1.138, 22.051], [7.016, 9.889, 23.158], [5.542, 6.39, 21.766], [3.216, 6.313, 15.922], [6.863, 2.368, 15.401], [4.109, 2.952, 17.839], [7.371, 4.923, 14.948], [5.486, 0.035, 12.132], [4.414, 4.151, 13.182], [2.244, 0.811, 15.554], [9.574, 8.064, 15.572], [1.72, 4.821, 19.63], [5.916, 9.799, 18.4], [3.111, 4.361, 15.16], [8.375, 10.128, 17.54], [8.237, 6.362, 16.231], [6.06, 7.732, 12.554], [0.17, 8.764, 13.775], [0.518, 8.07, 17.17], [4.005, 9.057, 13.534], [7.918, 9.442, 15.369], [2.8, 2.633, 16.129]]}, "run_times": ["melt and quench of 2 cells with the learned potential PET-MAD, 64 runs (163 atoms): 2,027 to 4,912 s each on 4 vCPUs (AMD EPYC, Intel Xeon).", "r²SCAN relaxation, 127 runs (163 atoms): 136 to 1,043 s each on 16 vCPUs (AMD EPYC, Intel Xeon).", "HSE06 single point, 4 runs (163 atoms): 420 to 833 s each on 16 vCPUs (AMD EPYC, Intel Xeon)."]}